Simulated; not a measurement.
{"subject": "Diffusion of Ti along the Σ7 (321)[-111] symmetric tilt boundary of Cu (fcc)", "series": ["Solutes and the host's own atoms diffusing along the Σ7 (321)[-111] symmetric tilt boundary of Cu (fcc), in which the moving element changes", "Diffusion of Ti along grain boundaries of Cu (fcc), in which the boundary changes", "Diffusion of Ti along the Σ7 (321)[-111] symmetric tilt boundary of metals, in which the host changes"], "method": "Plane-wave PAW r²SCAN, at a cutoff of 450 eV, with no spin–orbit coupling, zero-point energy, tunnelling or entropy. The periodic cell has 200 sites and one defect, 9.1 Å from its images. Its size is fixed, as are the atoms at its second boundary, 12.2 Å away. The perfect crystal's cell has 108 sites, and meshes that are about as dense. A learned potential proposed the defect's forms and the hops between them, some of several atoms at once, within about 4.5 Å of the boundary. An optimiser of ours then relaxed on r²SCAN's forces the forms that might be lowest, and the forms and saddles of the lowest routes, aiming at 0.03 eV/Å, on 4 k-points and with a Gaussian smearing of 0.25 eV. It passed by those of the host's hops that the potential, corrected by the case's DFT results, put about 0.3 eV or more under their route's top. Hops in which atoms pass from site to site in a ring round the cell were left out. Each relaxed hop was traced from end to end, in steps that move no atom by more than about 1 Å, so a short one may have no points but its ends and its top. No frequencies were calculated. Each energy is a single point on 26 k-points, with a search for lower electronic states, extrapolated from a smearing of 0.15 eV. There the program solves a few k-points and interpolates to the rest, and the search's trials take a coarser mesh. The other methods are such single points on r²SCAN's deciding structures, on 26 k-points, scaled to their own volume of Cu: PBEsol (360 eV, lengths × 0.9964) and RPBE (360 eV, lengths × 1.0269). Lengths, charges and moments are r²SCAN's. A route is a chain of hops that carries Ti on without end, at least partly along the named direction, and its migration barrier is its highest point over that defect's lowest form. A guest and its vacancy or extra atom travel together, within about half the cell's width, so routes on which they part are left out. Each activation energy counts from the lowest state in its own cell, so where the boundary binds the mover it can have a higher one than the crystal and still carry more. An activation energy adds the cost of forming that defect from the lowest state of Ti in the same cell, with the host's atoms taken from or given to the perfect crystal.", "known_errors": "In random cases without a gap, a second search, twice as hard and on another potential, changed the easiest direction's value by 0.03 eV on average (2% of the mean value), and by over 0.1 eV in 4 of 32, and the other direction's by 0.02 eV on average (1% of the mean value), and by over 0.1 eV in 3 of 32. In tests, mostly of metals' grain boundaries, a new search in a cell of about twice the area changed the easiest direction's value by 0.15 eV on average (8% of the mean value), and by over 0.1 eV in 7 of 12, and the other direction's by 0.13 eV on average (6% of the mean value), and by over 0.1 eV in 3 of 11. One ordered boundary or interface at 0 K isn't a real one, which is more disordered and has many routes.", "lab_check": "This sort missed its lab check, of activation energies in metals. Differences between guests in one metal were off by 0.41 eV, or 148% of their measured size. Differences between metals' self-diffusion were off by 0.50 eV, or 54% of their measured size. Most guests' measurements are of the triple product, which includes segregation, and were compared with the route's top over the guest in the perfect crystal. The median of three of our higher-energy boundaries stood for a polycrystal. Each was taken in its easiest direction, though a real polycrystal needs the harder ones too.", "clean_boundary": {"method": "r²SCAN", "crystal": "fcc", "sigma": 7, "disorientation_deg": 38.21, "energy_J_m2": 0.951, "excess_volume_A": 0.25, "work_of_separation_J_m2": 2.79, "roomiest_hole_radius_A": 1.97, "roomiest_hole_radius_in_the_bulk_A": 1.79, "repeat_in_coincidence_cells": 1, "found_by": "A search of 1,609 trials on interatomic potentials, ranked by the learned PET-MAD, varied the grains' slide, the boundary's number of atoms and its repeat, at the crystal's composition. r²SCAN relaxed the lowest candidates, and this is the lowest of those that ended soundly, or the simplest that ties with it."}, "in_the_perfect_crystal": [{"defect": "Ti on a site", "searched": {"PET-MAD": {"starts": 5, "forms": 1}, "r²SCAN": {"forms": 1}}, "forms": [{"form": "A", "Ti": {"neighbours_A": {"Cu": [2.57, 2.57, 2.57, 2.57, 2.57, 2.57, 2.57, 2.57, 2.57, 2.57, 2.57, 2.58]}, "next_atom_beyond_those_A": 3.57, "Voronoi_volume_A3": 12.0, "from_the_nearest_Cu_site_A": 0.0, "Bader_charge_e": 1.39, "moment_muB": 0.0}, "over_the_lowest_form_eV": {"r²SCAN": 0.0}}], "lowest_form_over_the_lowest_state_of_Ti_here_eV": {"r²SCAN": 0.0, "PBEsol": 0.0, "RPBE": 0.0}}, {"defect": "Ti in place of Cu, with one Cu vacancy", "searched": {"PET-MAD": {"starts": 20, "forms": 7, "paths": 17}, "r²SCAN": {"forms": 7, "paths": 2, "further_tops_looked_at": 5}}, "forms": [{"form": "A", "Ti": {"neighbours_A": {"Cu": [2.57, 2.57, 2.57, 2.57, 2.57, 2.57, 2.57, 2.57, 2.58, 2.58, 2.58, 2.58]}, "next_atom_beyond_those_A": 3.56, "Voronoi_volume_A3": 12.1, "from_the_nearest_Cu_site_A": 0.0, "Bader_charge_e": 1.39, "moment_muB": 0.0}, "emptiest_Cu_site_before_it_was_emptied": {"neighbours_A": {"Cu": [2.53, 2.53, 2.53, 2.53, 2.53, 2.53, 2.53, 2.53, 2.53, 2.53, 2.53, 2.53]}, "next_atom_beyond_those_A": 3.58, "Voronoi_volume_A3": 11.4}, "nearest_atom_to_that_site_now_A": 2.48, "Ti_to_that_A": 6.69, "over_the_lowest_form_eV": {"r²SCAN": 0.0}}, {"form": "B", "Ti": {"neighbours_A": {"Cu": [2.52, 2.53, 2.53, 2.53, 2.56, 2.56, 2.63, 2.63, 2.63, 2.63, 2.67]}, "next_atom_beyond_those_A": 3.39, "Voronoi_volume_A3": 13.3, "from_the_nearest_Cu_site_A": 0.17, "Bader_charge_e": 1.39, "moment_muB": 0.0}, "emptiest_Cu_site_before_it_was_emptied": {"neighbours_A": {"Cu": [2.53, 2.53, 2.53, 2.53, 2.53, 2.53, 2.53, 2.53, 2.53, 2.53, 2.53, 2.53]}, "next_atom_beyond_those_A": 3.58, "Voronoi_volume_A3": 11.4}, "nearest_atom_to_that_site_now_A": 2.36, "Ti_to_that_A": 2.36, "over_the_lowest_form_eV": {"r²SCAN": 0.01}}, {"form": "C", "Ti": {"neighbours_A": {"Cu": [2.57, 2.57, 2.57, 2.57, 2.57, 2.57, 2.57, 2.57, 2.57, 2.57, 2.58, 2.58]}, "next_atom_beyond_those_A": 3.56, "Voronoi_volume_A3": 12.0, "from_the_nearest_Cu_site_A": 0.0, "Bader_charge_e": 1.38, "moment_muB": 0.0}, "emptiest_Cu_site_before_it_was_emptied": {"neighbours_A": {"Cu": [2.53, 2.53, 2.53, 2.53, 2.53, 2.53, 2.53, 2.53, 2.53, 2.53, 2.53, 2.53]}, "next_atom_beyond_those_A": 3.58, "Voronoi_volume_A3": 11.4}, "nearest_atom_to_that_site_now_A": 2.49, "Ti_to_that_A": 5.65, "over_the_lowest_form_eV": {"r²SCAN": 0.05}}, {"form": "D", "Ti": {"neighbours_A": {"Cu": [2.56, 2.56, 2.57, 2.57, 2.57, 2.57, 2.57, 2.57, 2.57, 2.57, 2.57, 2.57]}, "next_atom_beyond_those_A": 3.56, "Voronoi_volume_A3": 12.0, "from_the_nearest_Cu_site_A": 0.01, "Bader_charge_e": 1.38, "moment_muB": 0.0}, "emptiest_Cu_site_before_it_was_emptied": {"neighbours_A": {"Cu": [2.53, 2.53, 2.53, 2.53, 2.53, 2.53, 2.53, 2.53, 2.53, 2.53, 2.53, 2.53]}, "next_atom_beyond_those_A": 3.58, "Voronoi_volume_A3": 11.4}, "nearest_atom_to_that_site_now_A": 2.49, "Ti_to_that_A": 3.58, "over_the_lowest_form_eV": {"r²SCAN": 0.07}}], "lowest_form_over_the_lowest_state_of_Ti_here_eV": {"r²SCAN": 1.14, "PBEsol": 1.23, "RPBE": 0.98}, "main_hops": [{"hop": 1, "between_forms": ["B", "B"], "atoms_that_move_A": [["Ti", 2.19]], "Ti_at_the_top": {"neighbours_A": {"Cu": [2.41, 2.41, 2.41, 2.41, 2.75, 2.75, 2.75, 2.76]}, "next_atom_beyond_those_A": 3.28, "Voronoi_volume_A3": 14.9, "Bader_charge_e": 1.4, "moment_muB": 0.33}, "top_over_its_two_ends_eV": {"r²SCAN": [0.57, 0.57]}, "top_over_the_lowest_form_eV": {"r²SCAN": 0.57}}, {"hop": 2, "between_forms": ["D", "B"], "atoms_that_move_A": [["Cu", 2.42]], "Cu_at_the_top": {"neighbours_A": {"Cu": [2.33, 2.33, 2.35, 2.35, 2.67, 2.74, 2.76], "Ti": [2.69]}, "next_atom_beyond_those_A": 3.25, "Voronoi_volume_A3": 14.4, "Bader_charge_e": -0.02, "moment_muB": 0.0}, "top_over_its_two_ends_eV": {"r²SCAN": [0.67, 0.73]}, "top_over_the_lowest_form_eV": {"r²SCAN": 0.74}}], "lowest_route_in_any_direction": {"hops_in_a_repeat": 5, "repeat_A": 2.53, "highest_hop": 2, "migration_barrier_eV": {"r²SCAN": 0.74, "PBEsol": 0.74, "RPBE": 0.63}}}, {"defect": "Ti as an interstitial, or on a site beside an interstitial Cu atom", "not_calculated": "The learned potential put this defect's forms, and any routes that it found, over 1 eV above another's."}], "at_the_boundary": [{"defect": "Ti on a site", "searched": {"PET-MAD": {"starts": 35, "forms": 19}, "r²SCAN": {"forms": 1}}, "forms": [{"form": "A", "Ti": {"height_A": 0.64, "neighbours_A": {"Cu": [2.52, 2.59, 2.62, 2.64, 2.65, 2.65, 2.69, 2.69, 2.72, 2.88, 2.91, 2.93, 3.01]}, "next_atom_beyond_those_A": 3.24, "Voronoi_volume_A3": 13.9, "from_the_nearest_Cu_site_A": 0.18, "Bader_charge_e": 1.43, "moment_muB": -0.0}, "over_the_lowest_form_eV": {"r²SCAN": 0.0}}], "lowest_form_over_the_lowest_state_of_Ti_here_eV": {"r²SCAN": 0.0, "PBEsol": 0.0, "RPBE": 0.0}}, {"defect": "Ti in place of Cu, with one Cu vacancy", "searched": {"PET-MAD": {"starts": 292, "forms": 224, "paths": 315}, "r²SCAN": {"forms": 9, "paths": 5, "further_tops_looked_at": 4}}, "forms": [{"form": "A", "Ti": {"height_A": 0.52, "neighbours_A": {"Cu": [2.55, 2.56, 2.66, 2.73, 2.74, 2.74, 2.75, 2.78, 2.79, 2.87, 2.87, 2.88, 3.03, 3.07]}, "next_atom_beyond_those_A": 3.53, "Voronoi_volume_A3": 14.6, "from_the_nearest_Cu_site_A": 0.39, "Bader_charge_e": 1.43, "moment_muB": 0.32}, "emptiest_Cu_site_before_it_was_emptied": {"height_A": 0.41, "neighbours_A": {"Cu": [2.31, 2.35, 2.36, 2.4, 2.44, 2.45, 2.46, 2.48, 2.61, 2.81]}, "next_atom_beyond_those_A": 3.28, "Voronoi_volume_A3": 11.3}, "nearest_atom_to_that_site_now_A": 1.95, "Ti_to_that_A": 2.18, "over_the_lowest_form_eV": {"r²SCAN": 0.0}}, {"form": "B", "Ti": {"height_A": 0.6, "neighbours_A": {"Cu": [2.52, 2.62, 2.62, 2.64, 2.65, 2.65, 2.69, 2.7, 2.72, 2.87, 2.93, 2.95, 3.01, 3.18, 3.31, 3.33]}, "next_atom_beyond_those_A": 3.82, "Voronoi_volume_A3": 14.0, "from_the_nearest_Cu_site_A": 0.23, "Bader_charge_e": 1.44, "moment_muB": 0.0}, "emptiest_Cu_site_before_it_was_emptied": {"height_A": 0.41, "neighbours_A": {"Cu": [2.31, 2.35, 2.36, 2.4, 2.44, 2.45, 2.46, 2.48, 2.61, 2.81]}, "next_atom_beyond_those_A": 3.28, "Voronoi_volume_A3": 11.3}, "nearest_atom_to_that_site_now_A": 1.94, "Ti_to_that_A": 4.32, "over_the_lowest_form_eV": {"r²SCAN": 0.06}}, {"form": "C", "Ti": {"height_A": 0.53, "neighbours_A": {"Cu": [2.35, 2.49, 2.51, 2.51, 2.55, 2.59, 2.63, 2.63, 2.67, 2.71]}, "next_atom_beyond_those_A": 3.4, "Voronoi_volume_A3": 13.2, "from_the_nearest_Cu_site_A": 0.24, "Bader_charge_e": 1.36, "moment_muB": 0.0}, "emptiest_Cu_site_before_it_was_emptied": {"height_A": 0.41, "neighbours_A": {"Cu": [2.31, 2.35, 2.36, 2.4, 2.44, 2.45, 2.46, 2.48, 2.61, 2.81]}, "next_atom_beyond_those_A": 3.28, "Voronoi_volume_A3": 11.3}, "nearest_atom_to_that_site_now_A": 2.04, "Ti_to_that_A": 2.39, "over_the_lowest_form_eV": {"r²SCAN": 0.83}}, {"form": "D", "Ti": {"height_A": 1.33, "neighbours_A": {"Cu": [2.43, 2.48, 2.53, 2.59, 2.62, 2.64, 2.67, 2.76, 2.79, 2.84, 3.01]}, "next_atom_beyond_those_A": 3.08, "Voronoi_volume_A3": 13.9, "from_the_nearest_Cu_site_A": 0.57, "Bader_charge_e": 1.4, "moment_muB": 0.0}, "emptiest_Cu_site_before_it_was_emptied": {"height_A": 0.66, "neighbours_A": {"Cu": [2.36, 2.43, 2.44, 2.45, 2.45, 2.5, 2.51, 2.51, 2.61, 2.69, 2.82]}, "next_atom_beyond_those_A": 3.4, "Voronoi_volume_A3": 11.8}, "nearest_atom_to_that_site_now_A": 1.92, "Ti_to_that_A": 2.13, "host_atoms_well_off_their_sites": 1, "over_the_lowest_form_eV": {"r²SCAN": 0.92}}], "lowest_form_over_the_lowest_state_of_Ti_here_eV": {"r²SCAN": 0.27, "PBEsol": 0.3, "RPBE": 0.25}, "main_hops": [{"hop": 1, "between_forms": ["C", "D"], "atoms_that_move_A": [["Cu", 2.13], ["Ti", 1.99], ["Cu", 1.32]], "Ti_at_the_top": {"height_A": 0.87, "neighbours_A": {"Cu": [2.38, 2.45, 2.47, 2.51, 2.54, 2.68, 2.8, 2.86, 2.91]}, "next_atom_beyond_those_A": 3.04, "Voronoi_volume_A3": 14.4, "Bader_charge_e": 1.4, "moment_muB": 0.0}, "top_over_its_two_ends_eV": {"r²SCAN": [0.46, 0.36]}, "top_over_the_lowest_form_eV": {"r²SCAN": 1.29}}], "lowest_route_along_[-111]": {"hops_in_a_repeat": 6, "repeat_A": {"[-111]": 2.06, "[1-45]": 3.86}, "highest_hop": 1, "migration_barrier_eV": {"r²SCAN": 1.29, "PBEsol": 1.32, "RPBE": 1.12}}, "lowest_route_along_[1-45]": {"hops_in_a_repeat": 6, "repeat_A": {"[-111]": 2.06, "[1-45]": 3.86}, "highest_hop": 1, "migration_barrier_eV": {"r²SCAN": 1.29, "PBEsol": 1.32, "RPBE": 1.12}}}, {"defect": "Ti as an interstitial, or on a site beside an interstitial Cu atom", "searched": {"PET-MAD": {"starts": 248, "forms": 61, "paths": 251}, "r²SCAN": {"forms": 4, "paths": 3}}, "forms": [{"form": "A", "Ti": {"height_A": 0.58, "neighbours_A": {"Cu": [2.53, 2.59, 2.62, 2.64, 2.66, 2.66, 2.71, 2.71, 2.71, 2.93, 2.95, 2.97, 3.02, 3.16]}, "next_atom_beyond_those_A": 3.27, "Voronoi_volume_A3": 14.1, "from_the_nearest_Cu_site_A": 0.24, "Bader_charge_e": 1.43, "moment_muB": 0.0}, "Cu_atom_farthest_off_a_site": {"height_A": 0.65, "neighbours_A": {"Cu": [2.2, 2.29, 2.31, 2.41, 2.43, 2.48, 2.48, 2.51, 2.59, 2.68]}, "next_atom_beyond_those_A": 3.14, "Voronoi_volume_A3": 10.9, "from_the_nearest_Cu_site_A": 1.49}, "Ti_to_that_A": 4.53, "host_atoms_well_off_their_sites": 2, "over_the_lowest_form_eV": {"r²SCAN": 0.0}}, {"form": "B", "Ti": {"height_A": 1.59, "neighbours_A": {"Cu": [2.45, 2.54, 2.55, 2.57, 2.58, 2.59, 2.6, 2.61, 2.62, 2.64, 2.64]}, "next_atom_beyond_those_A": 3.24, "Voronoi_volume_A3": 12.8, "from_the_nearest_Cu_site_A": 0.12, "Bader_charge_e": 1.39, "moment_muB": 0.0}, "Cu_atom_farthest_off_a_site": {"height_A": 0.63, "neighbours_A": {"Cu": [2.21, 2.3, 2.32, 2.37, 2.43, 2.44, 2.44, 2.51, 2.54, 2.79]}, "next_atom_beyond_those_A": 3.15, "Voronoi_volume_A3": 10.8, "from_the_nearest_Cu_site_A": 1.49}, "Ti_to_that_A": 3.24, "host_atoms_well_off_their_sites": 2, "over_the_lowest_form_eV": {"r²SCAN": 0.49}}, {"form": "C", "Ti": {"height_A": 1.57, "neighbours_A": {"Cu": [2.44, 2.55, 2.56, 2.57, 2.57, 2.6, 2.61, 2.62, 2.64, 2.64, 2.65]}, "next_atom_beyond_those_A": 3.3, "Voronoi_volume_A3": 12.9, "from_the_nearest_Cu_site_A": 0.16, "Bader_charge_e": 1.39, "moment_muB": 0.0}, "Cu_atom_farthest_off_a_site": {"height_A": 0.63, "neighbours_A": {"Cu": [2.21, 2.3, 2.32, 2.38, 2.47, 2.47, 2.5, 2.53, 2.54, 2.69]}, "next_atom_beyond_those_A": 3.12, "Voronoi_volume_A3": 10.9, "from_the_nearest_Cu_site_A": 1.48}, "Ti_to_that_A": 3.3, "host_atoms_well_off_their_sites": 2, "over_the_lowest_form_eV": {"r²SCAN": 0.51}}, {"form": "D", "Ti": {"height_A": 1.35, "neighbours_A": {"Cu": [2.24, 2.45, 2.46, 2.52, 2.52, 2.55, 2.61, 2.68, 2.72, 2.77]}, "next_atom_beyond_those_A": 3.05, "Voronoi_volume_A3": 12.5, "from_the_nearest_Cu_site_A": 0.55, "Bader_charge_e": 1.38, "moment_muB": 0.0}, "Cu_atom_farthest_off_a_site": {"height_A": 0.82, "neighbours_A": {"Cu": [2.24, 2.25, 2.36, 2.43, 2.43, 2.51, 2.53, 2.67, 2.69], "Ti": [2.24]}, "next_atom_beyond_those_A": 3.0, "Voronoi_volume_A3": 10.6, "from_the_nearest_Cu_site_A": 1.7}, "Ti_to_that_A": 2.24, "host_atoms_well_off_their_sites": 1, "over_the_lowest_form_eV": {"r²SCAN": 0.8}}], "lowest_form_over_the_lowest_state_of_Ti_here_eV": {"r²SCAN": 0.46, "PBEsol": 0.49, "RPBE": 0.42}, "main_hops": [{"hop": 1, "between_forms": ["C", "D"], "atoms_that_move_A": [["Cu", 2.62], ["Ti", 2.44], ["Cu", 1.64], ["Cu", 1.5]], "Ti_at_the_top": {"height_A": 1.5, "neighbours_A": {"Cu": [2.36, 2.38, 2.47, 2.53, 2.58, 2.58, 2.62, 2.69, 2.76]}, "next_atom_beyond_those_A": 3.09, "Voronoi_volume_A3": 13.3, "Bader_charge_e": 1.38, "moment_muB": -0.0}, "top_over_its_two_ends_eV": {"r²SCAN": [0.68, 0.39]}, "top_over_the_lowest_form_eV": {"r²SCAN": 1.19}}, {"hop": 2, "between_forms": ["D", "B"], "atoms_that_move_A": [["Cu", 2.61], ["Ti", 2.54], ["Cu", 1.67], ["Cu", 1.49]], "Ti_at_the_top": {"height_A": 1.34, "neighbours_A": {"Cu": [2.29, 2.34, 2.49, 2.49, 2.56, 2.67, 2.7, 2.73, 2.91, 2.95, 2.96]}, "next_atom_beyond_those_A": 3.27, "Voronoi_volume_A3": 13.3, "Bader_charge_e": 1.39, "moment_muB": 0.0}, "top_over_its_two_ends_eV": {"r²SCAN": [0.4, 0.7]}, "top_over_the_lowest_form_eV": {"r²SCAN": 1.2}}, {"hop": 3, "between_forms": ["C", "B"], "atoms_that_move_A": [["Cu", 2.29], ["Cu", 2.23], ["Cu", 0.82], ["Cu", 0.81]], "Cu_at_the_top": {"height_A": 0.65, "neighbours_A": {"Cu": [2.26, 2.27, 2.28, 2.48, 2.49, 2.54, 2.6], "Ti": [2.62]}, "next_atom_beyond_those_A": 3.08, "Voronoi_volume_A3": 12.6, "Bader_charge_e": -0.14, "moment_muB": 0.0}, "top_over_its_two_ends_eV": {"r²SCAN": [0.73, 0.75]}, "top_over_the_lowest_form_eV": {"r²SCAN": 1.24}}], "lowest_route_along_[-111]": {"hops_in_a_repeat": 3, "repeat_A": {"[-111]": 2.06, "[1-45]": 3.86}, "highest_hop": 3, "migration_barrier_eV": {"r²SCAN": 1.24, "PBEsol": 1.3, "RPBE": 1.06}}, "lowest_route_along_[1-45]": {"hops_in_a_repeat": 3, "repeat_A": {"[-111]": 2.06, "[1-45]": 3.86}, "highest_hop": 3, "migration_barrier_eV": {"r²SCAN": 1.24, "PBEsol": 1.3, "RPBE": 1.06}}}], "result": {"in the perfect crystal": {"carried_in_r²SCAN_by": "Ti in place of Cu, with one Cu vacancy", "activation_energy_eV": {"r²SCAN": 1.87, "PBEsol": 1.97, "RPBE": 1.62}}, "along [-111]": {"carried_in_r²SCAN_by": "Ti in place of Cu, with one Cu vacancy", "activation_energy_eV": {"r²SCAN": 1.56, "PBEsol": 1.61, "RPBE": 1.38}}, "along [1-45]": {"carried_in_r²SCAN_by": "Ti in place of Cu, with one Cu vacancy", "activation_energy_eV": {"r²SCAN": 1.56, "PBEsol": 1.61, "RPBE": 1.38}}, "segregation_energy_eV_negative_if_bound": {"r²SCAN": -0.58, "PBEsol": -0.58, "RPBE": -0.47}, "easiest_top_over_the_lowest_state_in_the_perfect_crystal_eV": {"r²SCAN": 0.98, "PBEsol": 1.03, "RPBE": 0.91}, "easiest_direction_less_the_perfect_crystal_eV": {"r²SCAN": -0.31, "PBEsol": -0.36, "RPBE": -0.24}, "agreement": "The methods agree on the sign. In r²SCAN, PBEsol and RPBE the activation energy is lower along the boundary. They span 0.12 eV, or 33% of the largest.", "with_the_segregation_energy_counted": {"about": "That difference plus the segregation energy is the change in the activation energy of the flux of Ti, while it's dilute and in equilibrium with the perfect crystal. A strongly bound one soon fills its sites, and then gains less.", "easiest_direction_less_the_perfect_crystal_eV": {"r²SCAN": -0.89, "PBEsol": -0.94, "RPBE": -0.71}, "agreement": "The methods agree on the sign. In r²SCAN, PBEsol and RPBE that flux has a lower activation energy along the boundary. They span 0.23 eV, or 24% of the largest."}, "log10_rates": {"about": "The common logarithm of (kT/h) exp(−E/kT), per second, with that activation energy as E. The prefactor is assumed, and entropies and correlation are left out, so it may be off by a few powers of ten.", "at_100_C": {"easiest direction": {"r²SCAN": -8.2, "PBEsol": -8.9, "RPBE": -5.7, "spread": 3.2}, "perfect crystal": {"r²SCAN": -12.4, "PBEsol": -13.7, "RPBE": -9.0, "spread": 4.7}}, "at_400_C": {"easiest direction": {"r²SCAN": 1.5, "PBEsol": 1.1, "RPBE": 2.8, "spread": 1.7}, "perfect crystal": {"r²SCAN": -0.9, "PBEsol": -1.6, "RPBE": 1.0, "spread": 2.6}}}}, "structures": {"of": "Ti in place of Cu, with one Cu vacancy, at the boundary, relaxed in r²SCAN", "cell_A": [[8.2576, -3.8621, 0.0], [8.2576, 7.7243, 0.0], [0.0, 0.0, 24.3917]], "boundary_at_z_A": 12.2, "symbols": "Cu Cu Cu Cu Cu Cu Cu Cu Cu Cu Cu Cu Cu Cu Cu Cu Cu Cu Cu Cu Cu Cu Cu Cu Cu Cu Cu Cu Cu Cu Cu Cu Cu Cu Cu Cu Cu Cu Cu Cu Cu Cu Cu Cu Cu Cu Cu Cu Cu Cu Cu Cu Cu Cu Cu Cu Cu Cu Cu Cu Cu Cu Cu Cu Cu Cu Cu Cu Cu Cu Cu Cu Cu Cu Cu Cu Cu Cu Cu Cu Cu Cu Cu Cu Cu Cu Cu Cu Cu Cu Cu Cu Cu Cu Cu Cu Cu Cu Cu Cu Cu Cu Cu Cu Cu Cu Cu Cu Cu Cu Cu Cu Cu Cu Cu Cu Cu Cu Cu Cu Cu Cu Cu Cu Cu Cu Cu Cu Cu Cu Cu Cu Cu Cu Cu Cu Cu Cu Cu Cu Cu Cu Cu Cu Cu Cu Cu Cu Cu Cu Cu Cu Cu Cu Cu Cu Cu Cu Cu Cu Cu Cu Cu Cu Cu Cu Cu Cu Cu Cu Cu Cu Cu Cu Cu Cu Cu Cu Cu Cu Cu Cu Cu Cu Cu Cu Cu Cu Cu Cu Cu Cu Cu Cu Cu Cu Cu Cu Ti", "lowest_form_A": [[3.16, 2.96, 0.66], [1.23, 4.42, 1.05], [1.23, 1.7, 1.67], [-0.83, 3.09, 1.84], [2.9, 2.94, 22.71], [2.79, 5.34, 23.58], [-1.18, 4.05, 23.87], [0.8, 2.63, 23.99], [9.36, 2.96, 0.66], [7.43, 4.42, 1.05], [7.43, 1.7, 1.67], [5.36, 3.09, 1.84], [9.1, 2.94, 22.71], [8.98, 5.34, 23.58], [5.01, 4.05, 23.87], [6.99, 2.63, 23.99], [7.29, 6.82, 0.66], [5.36, 8.28, 1.05], [5.36, 5.57, 1.67], [3.3, 6.95, 1.84], [7.03, 6.8, 22.71], [6.92, 9.2, 23.58], [2.94, 7.92, 23.87], [4.93, 6.49, 23.99], [13.49, 6.82, 0.66], [11.56, 8.28, 1.05], [11.56, 5.57, 1.67], [9.49, 6.95, 1.84], [13.23, 6.8, 22.71], [13.11, 9.2, 23.58], [9.14, 7.92, 23.87], [11.12, 6.49, 23.99], [3.3, 4.55, 2.5], [1.25, 5.94, 3.02], [1.21, 3.45, 3.42], [-0.85, 4.78, 3.96], [-0.84, 2.33, 4.39], [3.27, 3.73, 4.9], [1.21, 5.09, 5.39], [1.2, 2.61, 5.83], [-0.87, 3.97, 6.33], [3.25, 5.38, 6.83], [1.2, 6.77, 7.29], [1.18, 4.25, 7.78], [1.17, 1.77, 8.2], [-0.9, 3.13, 8.76], [3.21, 4.57, 9.26], [1.18, 5.96, 9.6], [1.13, 3.33, 10.18], [-0.92, 4.8, 10.52], [3.2, 3.72, 11.69], [1.18, 5.1, 11.77], [-1.11, 4.79, 12.86], [0.91, 3.31, 13.25], [0.86, 6.01, 13.87], [2.92, 4.62, 14.08], [-1.2, 3.14, 14.62], [0.86, 1.78, 15.21], [0.86, 4.27, 15.62], [2.92, 2.94, 16.15], [2.92, 5.4, 16.56], [-1.21, 3.98, 17.06], [0.85, 2.63, 17.57], [0.85, 5.11, 18.0], [2.91, 3.75, 18.51], [-1.21, 2.35, 18.99], [0.85, 0.96, 19.46], [0.84, 3.47, 19.95], [0.85, 5.96, 20.37], [2.9, 4.59, 20.9], [-1.21, 3.16, 21.44], [0.83, 1.77, 21.79], [0.84, 4.36, 22.32], [9.49, 4.54, 2.51], [7.44, 5.94, 3.01], [7.4, 3.45, 3.42], [5.35, 4.79, 3.96], [5.35, 2.33, 4.39], [9.47, 3.72, 4.9], [7.4, 5.09, 5.37], [7.39, 2.61, 5.83], [5.33, 3.99, 6.34], [9.45, 5.37, 6.82], [7.39, 6.77, 7.27], [7.39, 4.27, 7.77], [7.36, 1.77, 8.19], [5.31, 3.16, 8.73], [9.43, 4.58, 9.28], [7.38, 5.98, 9.61], [7.36, 3.38, 10.11], [5.28, 4.83, 10.52], [5.41, 2.44, 11.44], [9.4, 3.68, 11.68], [7.4, 5.06, 11.78], [5.08, 4.83, 12.86], [7.04, 3.32, 13.28], [7.04, 6.02, 13.86], [9.1, 4.62, 14.06], [4.99, 3.18, 14.69], [7.03, 1.77, 15.21], [7.06, 4.28, 15.62], [9.12, 2.94, 16.14], [9.12, 5.38, 16.57], [4.99, 4.01, 17.07], [7.04, 2.62, 17.56], [7.05, 5.11, 18.01], [9.12, 3.75, 18.5], [4.98, 2.35, 18.98], [7.04, 0.95, 19.45], [7.04, 3.46, 19.94], [7.05, 5.96, 20.38], [9.1, 4.58, 20.9], [4.99, 3.16, 21.44], [7.02, 1.76, 21.79], [7.03, 4.36, 22.32], [7.42, 8.41, 2.5], [5.37, 9.8, 3.02], [5.34, 7.31, 3.42], [3.29, 8.64, 3.96], [3.29, 6.2, 4.4], [7.4, 7.58, 4.89], [5.34, 8.96, 5.4], [5.33, 6.48, 5.84], [3.28, 7.84, 6.36], [7.38, 9.23, 6.82], [5.32, 10.62, 7.32], [5.32, 8.14, 7.83], [5.31, 5.67, 8.22], [3.28, 7.02, 8.79], [7.34, 8.43, 9.28], [5.32, 9.8, 9.78], [5.33, 7.33, 10.31], [3.27, 8.68, 10.57], [3.33, 6.27, 11.42], [7.38, 7.48, 11.72], [5.1, 9.79, 13.53], [3.01, 8.61, 12.87], [5.11, 7.34, 12.94], [7.11, 8.46, 14.07], [2.96, 7.02, 14.65], [4.98, 5.68, 15.17], [5.03, 8.15, 15.49], [7.06, 6.8, 16.15], [7.05, 9.25, 16.57], [2.95, 7.86, 17.04], [4.99, 6.5, 17.54], [4.99, 8.98, 17.96], [7.05, 7.61, 18.51], [2.92, 6.22, 18.98], [4.98, 4.83, 19.45], [4.98, 7.33, 19.93], [4.98, 9.82, 20.36], [7.03, 8.45, 20.91], [2.93, 7.02, 21.44], [4.96, 5.63, 21.79], [4.97, 8.22, 22.32], [13.62, 8.4, 2.51], [11.57, 9.81, 3.01], [11.53, 7.31, 3.43], [9.47, 8.64, 3.95], [9.48, 6.2, 4.39], [13.59, 7.58, 4.91], [11.53, 8.96, 5.37], [11.53, 6.47, 5.84], [9.46, 7.84, 6.32], [13.57, 9.23, 6.82], [11.51, 10.64, 7.27], [11.5, 8.12, 7.76], [11.51, 5.64, 8.23], [9.44, 7.0, 8.71], [13.53, 8.43, 9.26], [11.5, 9.84, 9.59], [11.48, 7.24, 10.14], [9.4, 8.63, 10.53], [9.58, 6.23, 11.45], [13.44, 7.62, 11.67], [11.47, 9.03, 11.76], [9.27, 8.61, 12.88], [11.25, 7.16, 13.21], [11.21, 9.87, 13.88], [13.25, 8.46, 14.05], [9.15, 7.01, 14.7], [11.2, 5.63, 15.16], [11.2, 8.12, 15.61], [13.26, 6.77, 16.02], [13.23, 9.24, 16.56], [9.12, 7.86, 17.08], [11.19, 6.49, 17.53], [11.18, 8.98, 18.01], [13.24, 7.6, 18.47], [9.12, 6.22, 18.99], [11.18, 4.82, 19.44], [11.17, 7.33, 19.93], [11.17, 9.82, 20.38], [13.22, 8.44, 20.89], [9.12, 7.02, 21.44], [11.15, 5.63, 21.78], [11.17, 8.22, 22.32], [-0.98, 2.31, 11.67]], "top_of_the_easiest_route_A": [[3.16, 2.96, 0.66], [1.23, 4.42, 1.05], [1.23, 1.7, 1.67], [-0.83, 3.09, 1.84], [2.9, 2.94, 22.71], [2.79, 5.34, 23.58], [-1.18, 4.05, 23.87], [0.8, 2.63, 23.99], [9.36, 2.96, 0.66], [7.43, 4.42, 1.05], [7.43, 1.7, 1.67], [5.36, 3.09, 1.84], [9.1, 2.94, 22.71], [8.98, 5.34, 23.58], [5.01, 4.05, 23.87], [6.99, 2.63, 23.99], [7.29, 6.82, 0.66], [5.36, 8.28, 1.05], [5.36, 5.57, 1.67], [3.3, 6.95, 1.84], [7.03, 6.8, 22.71], [6.92, 9.2, 23.58], [2.94, 7.92, 23.87], [4.93, 6.49, 23.99], [13.49, 6.82, 0.66], [11.56, 8.28, 1.05], [11.56, 5.57, 1.67], [9.49, 6.95, 1.84], [13.23, 6.8, 22.71], [13.11, 9.2, 23.58], [9.14, 7.92, 23.87], [11.12, 6.49, 23.99], [3.32, 4.54, 2.5], [1.28, 5.93, 3.01], [1.26, 3.43, 3.42], [-0.79, 4.76, 3.95], [-0.77, 2.32, 4.38], [3.35, 3.7, 4.9], [1.3, 5.06, 5.37], [1.31, 2.58, 5.82], [-0.74, 3.95, 6.33], [3.38, 5.33, 6.8], [1.32, 6.71, 7.27], [1.34, 4.21, 7.77], [1.34, 1.73, 8.19], [-0.7, 3.1, 8.72], [3.41, 4.51, 9.27], [1.37, 5.9, 9.63], [1.37, 3.32, 10.17], [-0.61, 4.71, 10.63], [-0.64, 2.2, 11.18], [3.43, 3.5, 11.65], [0.72, 3.18, 13.0], [1.65, 5.07, 11.87], [2.65, 4.58, 14.06], [-1.33, 3.32, 14.52], [0.69, 1.83, 15.13], [0.66, 4.35, 15.48], [2.72, 2.96, 16.12], [2.74, 5.41, 16.53], [-1.34, 4.05, 17.04], [0.71, 2.67, 17.53], [0.73, 5.15, 17.95], [2.79, 3.77, 18.5], [-1.31, 2.39, 18.96], [0.75, 0.99, 19.45], [0.76, 3.49, 19.93], [0.78, 5.97, 20.36], [2.84, 4.6, 20.9], [-1.25, 3.18, 21.42], [0.78, 1.78, 21.79], [0.81, 4.36, 22.32], [9.51, 4.54, 2.5], [7.47, 5.93, 3.01], [7.45, 3.43, 3.42], [5.4, 4.76, 3.95], [5.42, 2.31, 4.39], [9.54, 3.69, 4.89], [7.49, 5.06, 5.37], [7.49, 2.57, 5.82], [5.44, 3.94, 6.32], [9.57, 5.32, 6.8], [7.52, 6.71, 7.26], [7.52, 4.2, 7.76], [7.53, 1.72, 8.22], [5.48, 3.11, 8.74], [9.57, 4.5, 9.23], [7.55, 5.88, 9.62], [7.55, 3.3, 10.14], [5.49, 4.75, 10.59], [5.68, 2.33, 11.42], [9.54, 3.58, 11.66], [7.61, 5.01, 11.84], [4.81, 4.97, 12.89], [6.66, 3.59, 13.42], [6.89, 6.09, 13.82], [8.94, 4.57, 14.0], [4.72, 3.26, 14.74], [6.81, 1.92, 15.3], [6.89, 4.38, 15.69], [8.95, 2.94, 16.0], [8.97, 5.41, 16.57], [4.83, 4.05, 17.1], [6.92, 2.7, 17.6], [6.93, 5.18, 18.03], [9.0, 3.77, 18.47], [4.88, 2.38, 19.01], [6.95, 0.99, 19.44], [6.96, 3.5, 19.96], [6.97, 5.99, 20.39], [9.04, 4.6, 20.89], [4.95, 3.17, 21.44], [6.98, 1.78, 21.79], [7.01, 4.37, 22.33], [7.45, 8.4, 2.51], [5.41, 9.8, 3.01], [5.39, 7.3, 3.42], [3.34, 8.62, 3.94], [3.36, 6.17, 4.38], [7.48, 7.56, 4.9], [5.43, 8.93, 5.36], [5.43, 6.43, 5.82], [3.37, 7.8, 6.3], [7.51, 9.2, 6.8], [5.46, 10.6, 7.27], [5.46, 8.08, 7.72], [5.46, 5.58, 8.2], [3.4, 6.97, 8.69], [7.55, 8.35, 9.21], [5.51, 9.77, 9.58], [5.48, 7.24, 10.07], [3.38, 8.64, 10.49], [3.55, 6.3, 11.23], [7.37, 7.43, 11.65], [5.43, 8.99, 11.79], [2.95, 8.72, 12.83], [4.85, 7.3, 13.28], [4.87, 9.94, 13.84], [6.95, 8.57, 13.98], [2.69, 6.99, 14.54], [4.79, 5.72, 15.21], [4.84, 8.19, 15.6], [6.9, 6.87, 16.12], [6.9, 9.32, 16.51], [2.78, 7.85, 17.02], [4.85, 6.53, 17.56], [4.86, 9.01, 17.98], [6.93, 7.66, 18.49], [2.82, 6.23, 18.97], [4.88, 4.85, 19.46], [4.89, 7.36, 19.94], [4.91, 9.83, 20.37], [6.97, 8.47, 20.9], [2.88, 7.04, 21.42], [4.91, 5.64, 21.8], [4.94, 8.23, 22.32], [13.64, 8.4, 2.51], [11.6, 9.8, 3.01], [11.58, 7.3, 3.42], [9.54, 8.62, 3.95], [9.55, 6.17, 4.38], [13.68, 7.56, 4.9], [11.63, 8.93, 5.38], [11.63, 6.44, 5.81], [9.58, 7.8, 6.32], [13.71, 9.2, 6.83], [11.65, 10.59, 7.28], [11.68, 8.08, 7.77], [11.66, 5.59, 8.17], [9.62, 6.94, 8.72], [13.77, 8.39, 9.35], [11.7, 9.75, 9.6], [11.72, 7.17, 10.12], [9.67, 8.59, 10.52], [9.67, 6.21, 11.3], [14.0, 7.57, 11.88], [11.85, 8.83, 11.8], [9.15, 8.52, 12.82], [11.08, 7.21, 13.3], [11.04, 9.83, 13.78], [13.2, 8.62, 14.0], [8.97, 7.03, 14.7], [11.0, 5.63, 15.18], [11.04, 8.17, 15.61], [13.11, 6.87, 16.1], [13.05, 9.31, 16.61], [8.98, 7.91, 17.06], [11.05, 6.51, 17.53], [11.04, 9.0, 18.01], [13.12, 7.64, 18.49], [9.02, 6.25, 18.98], [11.08, 4.84, 19.42], [11.09, 7.35, 19.93], [11.1, 9.84, 20.38], [13.17, 8.46, 20.9], [9.08, 7.04, 21.43], [11.11, 5.64, 21.78], [11.14, 8.23, 22.32], [-0.46, 5.4, 13.07]]}, "run_times": ["search for forms and paths on the learned potential PET-MAD, 17 runs (107 to 201 atoms): 1 to 3,021 s each on 8 vCPUs (AMD EPYC, Intel Xeon).", "search for forms and paths on the learned potential PET-MAD, 2 runs (199 to 201 atoms): 2,880 to 3,020 s each on 16 vCPUs (Intel Xeon).", "force constants on the learned potential PET-MAD, from which DFT's optimiser starts, 17 runs (199 to 201 atoms): 82 to 220 s each on 8 vCPUs (AMD EPYC, Intel Xeon).", "r²SCAN relaxations of forms, paths and saddles in the DFT code, 18 runs (199 to 201 atoms): 23 to 180 s each on one H100.", "r²SCAN single point, with a search for lower electronic states, in the DFT code, 20 runs (107 to 201 atoms): 27 to 81 s each on one H100.", "PBEsol stresses of the perfect crystal, for its lattice, in the DFT code (1 atoms): 4 s on 16 vCPUs (AMD EPYC).", "PBEsol single point, with a search for lower electronic states, in the DFT code, 12 runs (107 to 201 atoms): 21 to 49 s each on one H100.", "RPBE stresses of the perfect crystal, for its lattice, in the DFT code (1 atoms): 5 s on 16 vCPUs (AMD EPYC).", "RPBE single point, with a search for lower electronic states, in the DFT code, 11 runs (107 to 201 atoms): 21 to 47 s each on one H100.", "RPBE single point, with a search for lower electronic states, in the DFT code (200 atoms): 35 s on one H200.", "r²SCAN relaxations of forms, paths and saddles in the DFT code, 12 runs (107 to 108 atoms): 187 to 1,778 s each on 8 vCPUs (AMD EPYC, AMD EPYC 9755).", "r²SCAN single point, with a search for lower electronic states, in the DFT code, 2 runs (108 atoms): 371 to 647 s each on 16 vCPUs (AMD EPYC, Intel Xeon 6975P-C).", "PBEsol single point, with a search for lower electronic states, in the DFT code (108 atoms): 311 s on 8 vCPUs (AMD EPYC).", "RPBE single point, with a search for lower electronic states, in the DFT code (108 atoms): 339 s on 8 vCPUs (AMD EPYC)."]}